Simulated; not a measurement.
{"formula": "Ba2ZnF6", "space_group": "I4/mmm", "property": "electronic permittivity and Born charges", "method": {"name": "HSE06 perturbation theory, with the ions held, on the structure from r²SCAN", "program": "dft", "known_error": "In our tests of HSE06 on 19 crystals without moments, the electronic permittivity was typically 2% from the measured one, and at worst 35% too low."}, "notes": ["The indices and the reflectance, at normal incidence, hold well below the gap and above the vibrations, and the polarisability is by Clausius and Mossotti's relation. A single permittivity is a mean over directions, and the single index and the reflectance follow from the mean electronic permittivity. The principal indices are listed lowest first, and the birefringence is their spread.", "Tensors have x along a and y in the plane of a and b, and a Born tensor is that of the atom at its site's listed position, with a row for each direction of the field. An element's sites are numbered in the structure's order.", "The structure's stability wasn't tested in HSE06.", "The remaining notes are on the crystal's structure and ground state.", "The gap of a halide in r²SCAN is typically 25 to 35% too narrow, by our tests."], "structure": {"cell": {"a": 4.122, "c": 15.965}, "sites": [["Ba", "4e", 0, 0, 0.3496], ["Zn", "2a", 0, 0, 0], ["F", "4c", 0, 0.5, 0], ["F", "4d", 0, 0.5, 0.25], ["F", "4e", 0, 0, 0.1212]], "relaxed_in": "r²SCAN", "starting_structure": "a calculated one from the Materials Project"}, "values": {"electronic_permittivity": 2.43, "refractive_index": 1.56, "principal_refractive_indices": [1.552, 1.562, 1.562], "birefringence": 0.009, "reflectance_below_the_gap": 0.048, "electronic_polarisability_Å3_per_formula_unit": 10.4, "electronic_permittivity_tensor": [[2.44, 0, 0], [0, 2.44, 0], [0, 0, 2.41]], "born_charges_e": [{"site": "Ba", "mean": 2.67, "tensor": [[2.7, 0, 0], [0, 2.7, 0], [0, 0, 2.61]]}, {"site": "Zn", "mean": 2.29, "tensor": [[2.29, 0, 0], [0, 2.29, 0], [0, 0, 2.28]]}, {"site": "F1", "mean": -1.26, "tensor": [[-0.99, 0, 0], [0, -1.68, 0], [0, 0, -1.11]]}, {"site": "F2", "mean": -1.34, "tensor": [[-1.31, 0, 0], [0, -1.31, 0], [0, 0, -1.39]]}, {"site": "F3", "mean": -1.22, "tensor": [[-1.2, 0, 0], [0, -1.2, 0], [0, 0, -1.25]]}]}, "ground_state": {"method": "r²SCAN", "program": "dft", "energy_above_hull_meV_per_atom": 4, "magnetic_order": "none"}, "run_times": {"this_property": ["HSE06 single point (9 atoms, 25 k-points): 5 s on 16 vCPUs (AMD EPYC).", "HSE06 DFPT permittivity and Born charges with their ground state (9 atoms, 25 k-points, 36-point k-mesh for the field's response in a reduced basis, 3×3×3 k-mesh for the exact exchange in that response): 13 min on 16 vCPUs (AMD EPYC).", "Together these used 3.4 vCPU-hours."]}}